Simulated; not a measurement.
{"formula": "K7Nb(SO4)6", "space_group": "R-3", "property": "relaxed structure and formation energy", "method": {"name": "r²SCAN", "program": "dft", "known_error": "On oxides and halides in our tests, it missed measured formation enthalpies by 0.07 eV per atom and volumes by 1% on average. Its competing phases and elements may have used any of our builds. Put on one zero, their energies agreed within 0.13 meV per atom in nine of ten, but about one magnetic run in fifty ended in another state."}, "notes": ["A learned potential took the relaxation's first steps, and DFT finished it. No distortion of lower symmetry was looked for, except any that an order of spins or orbitals brings, so the crystal may be unstable against one.", "The hull is built from a list of measured and predicted phases of these elements, in the same method. Most of those were relaxed by a learned potential and then loosely by DFT, which in a few left the potential's cell as it was.", "In our tests the cohesive energies of 22 transition metals missed by 0.4 eV per atom on average, and a compound carries its elements' errors in proportion.", "A label such as K1 counts that element's sites, in the structure's order.", "The formation energy is relative to bcc K, bcc Nb, orthorhombic S₈ and O₂ molecules.", "Our list of phases has no other structure of this formula, so none was compared.", "In a wide-gap oxide of Ti, V, Nb, Ta, Mo or W, the gap in r²SCAN is typically 0 to 15% below the measured edge of absorption, by our tests."], "values": {"formation_energy_eV_per_atom": -1.966, "energy_above_hull_meV_per_atom": 0, "cohesive_energy_eV_per_atom": 4.55, "band_gap_eV": 3.41, "gap_is_direct": true, "least_direct_gap_eV": 3.41, "density_g_per_cm3": 2.52, "volume_Å3_per_atom": 16.34, "magnetic_order": "none", "dimensions_of_bonding": 3, "is_polar": false, "nearest_neighbours_Å": {"S–O": 1.46, "Nb–O": 1.97, "K–O": 2.68}, "neighbours": {"K1": "6 O at 2.71 Å [KO₆ octahedron, angles 79 to 101°]", "K2": "6 O at 2.68 to 2.87 Å [KO₆ octahedron, angles 75 to 124°]", "Nb": "6 O at 1.97 Å [NbO₆ octahedron]", "S": "4 O (3 at 1.46 and 1 at 1.56 Å)", "O1 and O4": "1 S at 1.46 Å and 2 K at 2.68 to 2.77 Å", "O2": "1 S at 1.46 Å and 3 K (1 at 2.71, 1 at 2.77 and 1 at 2.87 Å)", "O3": "1 S at 1.56 Å and 1 Nb at 1.97 Å (S–O–Nb 149°)"}, "lowest_mixture_of_other_formulas": [{"formula": "K3Nb(SO4)4", "space_group": "Pnma", "share_of_atoms": 0.632, "formation_energy_eV_per_atom": -1.913, "structure_is_from": "the Materials Project"}, {"formula": "K2SO4", "space_group": "Pnma", "share_of_atoms": 0.368, "formation_energy_eV_per_atom": -2.047, "structure_is_from": "the Materials Project"}], "energy_above_that_mixture_meV_per_atom": -4}, "measured": ["Measured at an unlisted temperature: a = 15.106 Å and c = 9.254 Å (Acta Chemica Scandinavica 44, 328, 1990; COD 1539845). The relaxed volume is 1.9% larger. In the measured cell, the relaxed fractional coordinates put every atom within 0.11 Å of its measured place.", "Measured: volume 16.04 Å³/atom (diffraction)."], "structure": {"cell": {"a": 15.263, "c": 9.234}, "sites": [["K", "3a", 0, 0, 0], ["K", "18f", 0.0497, 0.447, 0.7814], ["Nb", "3b", 0, 0, 0.5], ["S", "18f", 0.0333, 0.1914, 0.7249], ["O", "18f", -0.0042, 0.7385, 0.3347], ["O", "18f", 0.0114, 0.8473, 0.1325], ["O", "18f", 0.0149, 0.9026, 0.3775], ["O", "18f", 0.0887, 0.8579, 0.7235]], "relaxed_in": "r²SCAN", "before_relaxation": {"source": "a measured one from the Crystallography Open Database", "space_group": "R-3", "cell": {"a": 15.106, "c": 9.254}, "sites": [["K", "3a", 0, 0, 0], ["K", "18f", 0.0531, 0.4481, 0.7872], ["Nb", "3b", 0, 0, 0.5], ["S", "18f", 0.0335, 0.1919, 0.7228], ["O", "18f", 0.0015, 0.7419, 0.329], ["O", "18f", 0.0051, 0.847, 0.1352], ["O", "18f", 0.0144, 0.9019, 0.3789], ["O", "18f", 0.093, 0.8577, 0.7151]]}}, "notes_on_the_results": {"notes": ["Through its 6 O, Nb shares corners with 6 S. Through its 4 O, S shares a corner with 1 Nb. That count leaves out K.", "The relaxed crystal is itself among the listed phases, one from the Materials Project, and the Materials Project or the COD lists a sample in its space group.", "No moments survive from a start with parallel spins.", "The band gap is direct, at the zone-boundary point k = (0.5, 0.5, 0). The conduction bands are as low at the zone-boundary point k = (0, 1, 0.5), to within 0.01 eV. Here k is in the reciprocal axes of the conventional cell."]}, "run_times": {"relaxation_and_ground_state": ["The learned potential PET-MAD, first guess at the structure, which DFT may not use (38 atoms): 23 s on 4 vCPUs (AMD EPYC).", "r²SCAN single point, 2 runs (38 atoms): 12 s (3×3×3 k-mesh, spin-polarised) and 14 s (4×4×4 k-mesh) on 16 vCPUs (AMD EPYC).", "r²SCAN relaxation (38 atoms, 3×3×3 k-mesh, 6 steps): 17 s on 16 vCPUs (AMD EPYC).", "r²SCAN single point with band energies, 2 runs (38 atoms, 3×3×3 k-mesh): 16 s (bands at 32 k-points) and 23 s (bands at 52 k-points) on 16 vCPUs (AMD EPYC).", "Together these used 23 vCPU-minutes."]}}